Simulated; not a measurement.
{"formula": "Sc3RuPt2Ga3", "space_group": "P-62m", "property": "relaxed structure and formation energy", "method": {"name": "r²SCAN", "program": "dft", "known_error": "On alloys and other crystals with few anions or none in our tests, it missed measured formation enthalpies by 0.05 eV per atom and volumes by 1.5% on average. Its competing phases and elements may have used any of our builds. Put on one zero, their energies agreed within 0.13 meV per atom in nine of ten, but about one magnetic run in fifty ended in another state."}, "notes": ["A learned potential took the relaxation's first steps, and DFT finished it. No distortion of lower symmetry was looked for, except any that an order of spins or orbitals brings, so the crystal may be unstable against one.", "The values with spin–orbit coupling rest on a further run, with no atom moved. All the others leave it out.", "The hull is built from a list of measured and predicted phases of these elements, in the same method. Most of those were relaxed by a learned potential and then loosely by DFT, which in a few left the potential's cell as it was.", "In our tests the cohesive energies of 22 transition metals missed by 0.4 eV per atom on average, and a compound carries its elements' errors in proportion.", "The states at the Fermi level are averaged over about 0.1 eV.", "The formation energy is relative to hcp Sc (ferromagnetic in r²SCAN, unlike the real metal; the moments lower that metal by about 40 meV per Sc atom), hcp Ru, fcc Pt and α-Ga.", "Our list of phases has no other structure of this formula, so none was compared."], "values": {"formation_energy_eV_per_atom": -0.998, "energy_above_hull_meV_per_atom": 0, "cohesive_energy_eV_per_atom": 5.25, "band_gap_eV": 0.0, "states_at_fermi_level_per_eV_per_atom": 0.54, "unenhanced_sommerfeld_coefficient_mJ_per_K2_per_mol_of_atoms": 1.27, "density_g_per_cm3": 9.13, "volume_Å3_per_atom": 16.88, "magnetic_order": "none", "formation_energy_with_spin_orbit_eV_per_atom": -0.994, "band_gap_with_spin_orbit_eV": 0.0, "states_at_fermi_level_with_spin_orbit_per_eV_per_atom": 0.5, "dimensions_of_bonding": 3, "is_polar": false, "nearest_neighbours_Å": {"Ru–Ga": 2.59, "Pt–Ga": 2.68, "Sc–Pt": 2.8}, "neighbours": {"Sc": "4 Pt at 2.80 Å, 1 Ru at 2.84 Å, 6 Ga (2 at 2.96 and 4 at 3.01 Å) and 2 Sc at 3.27 Å", "Ru": "6 Ga at 2.59 Å and 3 Sc at 2.84 Å", "Pt": "3 Ga at 2.68 Å, 6 Sc at 2.80 Å and 2 Pt at 3.27 Å", "Ga": "2 Ru at 2.59 Å, 2 Pt at 2.68 Å, 6 Sc (2 at 2.96 and 4 at 3.01 Å) and 2 Ga at 3.27 Å"}, "shortest_distances_of_other_pairs_Å": {"Ru–Ru": 3.27}, "lowest_mixture_of_other_formulas": [{"formula": "ScPtGa", "space_group": "Pnma", "share_of_atoms": 0.667, "formation_energy_eV_per_atom": -1.152, "structure_is_from": "the Materials Project"}, {"formula": "ScRuGa", "space_group": "P-62m", "share_of_atoms": 0.333, "formation_energy_eV_per_atom": -0.665, "structure_is_by_analogy": true}], "energy_above_that_mixture_meV_per_atom": -8}, "structure": {"cell": {"a": 7.319, "c": 3.274}, "sites": [["Sc", "3f", 0.388, 0, 0], ["Ru", "1a", 0, 0, 0], ["Pt", "2d", "1/3", "2/3", 0.5], ["Ga", "3g", 0.7254, 0, 0.5]], "relaxed_in": "r²SCAN", "before_relaxation": {"source": "a calculated one from the Open Quantum Materials Database", "space_group": "P-62m", "cell": {"a": 7.382, "c": 3.269}, "sites": [["Sc", "3f", 0.3855, 0, 0], ["Ru", "1a", 0, 0, 0], ["Pt", "2d", "1/3", "2/3", 0.5], ["Ga", "3g", 0.7235, 0, 0.5]]}}, "notes_on_the_results": {"notes": ["The relaxed crystal is itself among the listed phases, one from OQMD.", "No lower state came from starting with parallel spins."]}, "run_times": {"relaxation_and_ground_state": ["The learned potential PET-MAD, first guess at the structure, which DFT may not use (9 atoms): 11 s on 4 vCPUs (AMD EPYC).", "r²SCAN single point, 5 runs (9 atoms): from 9 s (275 k-points, light settings) to 17 s (735 k-points) on 4 vCPUs (AMD EPYC), summing to 65 s.", "r²SCAN relaxation (9 atoms, 300 k-points, 5 steps): 16 s on 4 vCPUs (AMD EPYC).", "r²SCAN single point with band energies (9 atoms, 324 k-points, bands at 144 k-points): 29 s on 4 vCPUs (AMD EPYC).", "r²SCAN single point with density of states (9 atoms, 144 k-points, 1,152-point k-mesh for the density of states): 20 s on 4 vCPUs (AMD EPYC).", "r²SCAN+SOC single point with density of states (9 atoms, 144 k-points, 1,152-point k-mesh for the density of states): 23 s on 16 vCPUs (AMD EPYC).", "Together these used 16 vCPU-minutes."]}}